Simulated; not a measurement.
{"formula": "CeS", "space_group": "Fm-3m", "property": "relaxed structure and ground state", "method": {"name": "optB86b-vdW", "program": "VASP 6.6.1", "in_general": "The crystal is relaxed with density functional theory in VASP, a plane-wave PAW code, using optB86b-vdW, a nonlocal van der Waals functional, with spin. DFT starts from a learned potential's guess (PET-MAD or PET-OMat) where that lies near the starting structure, and from the starting structure too where the guess goes far. A few collinear magnetic orders are tried wherever a moment survives, and the relaxation keeps the starting symmetry unless such an order lowers it. All this is at 0 K, for perfectly ordered crystals, without zero-point energy, spin–orbit coupling or a Hubbard U. VASP gives the energies, forces and stresses, and our own optimiser moves the atoms and the cell, with the stress corrected for the finite cutoff."}, "notes": ["Ce's 4f electrons are in the valence. Functionals often place such levels poorly, and we haven't tested optB86b-vdW on them."], "structure": {"cell": {"a": 5.655}, "sites": [["Ce", "4a", 0, 0, 0], ["S", "4b", 0.5, 0.5, 0.5]], "relaxed_in": "optB86b-vdW", "starting_structure": "a measured one from the Crystallography Open Database", "before_relaxation": {"space_group": "Fm-3m", "cell": {"a": 5.778}, "sites": [["Ce", "4a", 0, 0, 0], ["S", "4b", 0.5, 0.5, 0.5]]}}, "values": {"volume_Å3_per_atom": 22.6, "density_g_per_cm3": 6.32, "formation_energy_eV_per_atom": -2.124, "band_gap_eV": 0.0, "magnetic_order": "none"}, "measured": ["Measured at an unlisted temperature: a = 5.778 Å (Wyckoff, Crystal Structures, volume 1, 1963; COD 9008614). The relaxed volume is 6.2% smaller."], "notes_on_the_results": {"notes": ["Relaxed CeS: space group Fm-3m, 2 atoms in the primitive cell, 22.60 Å³ per atom, 6.32 g/cm³", "Neighbours: Ce has 6 S at 2.83 Å [CeS₆ octahedron]. S has 6 Ce at 2.83 Å. The shortest Ce–Ce distance is 4.00 Å.", "Formation energy: −2.124 eV per atom, from fcc Ce (space group Fm-3m) and orthorhombic S₈ (space group Fddd).", "Magnetism: no moments. No lower state came from starting with parallel spins. The first, coarse run had moments, which died in the relaxation.", "Band gap (optB86b-vdW): none, so it is a metal. The density of states at the Fermi level, averaged over about 0.1 eV, is 1.75 per eV per atom."]}, "run_times": {"this_calculation": ["VASP, optB86b-vdW single point, 3 runs (2 atoms, light settings): from 13 s (1,024 k-points) to 45 s (1,024 k-points, spin-polarised) on 16 vCPUs, summing to 82 s.", "The learned potential PET-OMat, finite-difference Hessian to precondition DFT's relaxation, 3 runs (2 atoms): 10 s each on 4 vCPUs (AMD EPYC), summing to 30 s.", "VASP, optB86b-vdW relaxation, 3 runs (2 atoms, 3 steps): from 42 s (13×13×13 k-mesh) to 90 s (1,024 k-points, spin-polarised) on 16 vCPUs (AMD EPYC), summing to 3.2 min.", "VASP, optB86b-vdW single point with band energies (2 atoms, 1,024 k-points, bands at 96 k-points): 25 s on 16 vCPUs (AMD EPYC).", "Together these used 82 vCPU-minutes."]}}